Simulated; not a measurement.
{"formula": "Ce(SO4)2·4H2O", "space_group": "Fddd", "property": "one free layer's structure and bands, and the energy to peel it off the crystal", "method": {"name": "r²SCAN+rVV10, with HSE06 for the gap that is marked so", "program": "dft", "known_error": "In our tests its exfoliation energies lay within the wide scatter of measurements for three crystals and 35% under the one measurement for a fourth, the gaps of 11 monolayers were on average a fifth narrower than tunnelling spectra give on a substrate (which itself narrows them), and the ionisation energies of three dichalcogenides were within 0.15 eV of the usual values on a substrate, so that with the narrow gaps their affinities came out 0.4 to 0.6 eV too large, while wide-gap BN's ionisation energy was 1.5 eV too small. Those tests were all without HSE06."}, "notes": ["The layers touch through hydrogen atoms and may be held by hydrogen bonds, which hold none of the crystals in our tests.", "Here k is in the reciprocal vectors of the layer's cell.", "The layer's values leave out spin–orbit coupling.", "The shortest contact between the crystal's layers is H–O.", "The layer was relaxed with about 14 Å of vacuum between its images, keeping its symmetry, and wasn't tested for distortions or unstable vibrations. Its cell is converged to about 0.3% by its stress, with any steps made between relaxations in fixed cells.", "The space group and the ground state are the bulk crystal's, as are the sizes of the errors in the later notes, though their warnings about the method hold for the layer too.", "The remaining notes are on the crystal's structure and ground state.", "The gap in r²SCAN+rVV10 is typically 20 to 30% too narrow, by our tests."], "caution": "Some of these results are doubtful; see the notes after them.", "values": {"exfoliation_energy_meV_per_Å2": 48.9, "exfoliation_energy_meV_per_atom": 71, "exfoliation_energy_without_relaxing_the_layer_meV_per_Å2": 60.5, "layer_band_gap_eV": 1.34, "layer_gap_is_direct": null, "layer_least_direct_gap_eV": 1.37, "layer_least_direct_gap_at": "k = (0, 0.5)", "layer_band_gap_hse06_eV": 2.58, "layer_ionisation_energy_eV": 7.29, "layer_electron_affinity_eV": 5.95, "layer_magnetic_order": "none", "layer_thickness_between_outermost_nuclei_Å": 5.11, "layer_strain_when_freed_percent": {"least": -3.5, "greatest": 2.5}, "layer_spacing_in_the_crystal_Å": 6.67, "shortest_contact_between_layers_Å": 1.67}, "structure": {"free_layer": {"layer_group_in_its_standard_setting": "c222", "cell": {"a": 5.643, "b": 6.527, "gamma": 115.61}, "columns": ["element", "x", "y", "height_Å"], "atoms": [["Ce", 0.0, 0.0, 0.0], ["H", 0.2841, 0.0057, -2.556], ["H", 0.7159, 0.9943, -2.556], ["H", 0.4573, 0.2589, -2.093], ["H", 0.5427, 0.7411, -2.093], ["H", 0.1984, 0.7411, 2.093], ["H", 0.8016, 0.2589, 2.093], ["H", 0.2783, 0.9943, 2.556], ["H", 0.7217, 0.0057, 2.556], ["S", 0.0, 0.5, -1.649], ["S", 0.5, 0.5, 1.649], ["O", 0.2325, 0.5446, -2.451], ["O", 0.7675, 0.4553, -2.451], ["O", 0.291, 0.1216, -1.942], ["O", 0.709, 0.8784, -1.942], ["O", 0.0623, 0.6997, -0.735], ["O", 0.9377, 0.3003, -0.735], ["O", 0.3627, 0.3003, 0.735], ["O", 0.6373, 0.6997, 0.735], ["O", 0.1693, 0.8784, 1.942], ["O", 0.8307, 0.1216, 1.942], ["O", 0.3121, 0.5446, 2.451], ["O", 0.6879, 0.4553, 2.451]], "relaxed_in": "r²SCAN+rVV10"}, "bulk_crystal": {"origin_choice": 2, "cell": {"a": 5.504, "b": 12.199, "c": 26.688}, "sites": [["Ce", "8a", 0.125, 0.125, 0.125], ["H", "32h", 0.0535, 0.0042, 0.3045], ["H", "32h", 0.1228, 0.3485, 0.9781], ["S", "16g", 0.125, 0.125, 0.4319], ["O", "32h", 0.0931, 0.3589, 0.7128], ["O", "32h", 0.0999, 0.0274, 0.8511], ["O", "32h", 0.1064, 0.3151, 0.3053]], "relaxed_in": "r²SCAN+rVV10", "starting_structure": "a calculated one from the Materials Project"}}, "ground_state": {"method": "r²SCAN+rVV10", "program": "dft", "energy_above_hull_meV_per_atom": 0, "magnetic_order": "none"}, "notes_on_the_results": {"notes": ["Those differ slightly, which adds to the error of any difference between the runs, and can by itself fail a check.", "The layer's gap comes out indirect, with its valence top at k = (0, 0.5) and its conduction bottom at Γ, but by under 0.1 eV, too little for the method to settle.", "In HSE06, by the DFT code, at the same positions and without spin–orbit coupling, the layer's gap is 2.58 eV, direct or nearly so. The crystal's gap in HSE06 is 2.70 eV."]}, "run_times": {"this_property": ["r²SCAN+rVV10 single point (46 atoms, 32 k-points): 28 s on 16 vCPUs (AMD EPYC).", "r²SCAN+rVV10 single point (23 atoms, 16 k-points, cell with vacuum): 59 s on 4 vCPUs (AMD EPYC).", "r²SCAN+rVV10 relaxation in a fixed cell (23 atoms, 16 k-points, cell with vacuum, 12 steps): 2.4 min on 16 vCPUs (AMD EPYC).", "r²SCAN+rVV10 relaxation in a fixed cell, 8 runs: from 12 s (23 atoms, 16 k-points, cell with vacuum, 5 steps) to 40 s (46 atoms, 32 k-points, 11 steps) on 16 vCPUs (AMD EPYC), summing to 2.4 min.", "r²SCAN+rVV10 single point, 9 runs (46 atoms, 32 k-points): 11 to 16 s each on 16 vCPUs (AMD EPYC), summing to 2.0 min.", "r²SCAN+rVV10 single point (23 atoms, 16 k-points, cell with vacuum): 18 s on 4 vCPUs (Intel Xeon).", "r²SCAN+rVV10 single point with band energies, 2 runs (23 atoms, 16 k-points, cell with vacuum): 10 s (bands at 13 k-points) and 13 s (bands at 28 k-points) on 16 vCPUs (AMD EPYC).", "HSE06 single point (23 atoms, 24 k-points, cell with vacuum): 1.8 min on 32 vCPUs (AMD EPYC).", "HSE06 single point with band energies (46 atoms, 50 k-points, bands at 4 k-points): 4.2 min on 32 vCPUs (AMD EPYC).", "Together these used 5.3 vCPU-hours."]}}